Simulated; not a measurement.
{"formula": "Na6ZnBr6Cl2", "space_group": "Fm-3m", "property": "Bader charges", "method": {"name": "r²SCAN+rVV10, with Bader's analysis of the density", "program": "our DFT code", "known_error": "In our tests on over 100 crystals, our DFT code's and VASP's mean charges of an element differed by 0.01 e in the median, and by about 0.3 e at most, in perchlorates, where our DFT code's match a calculation with all the electrons."}, "notes": ["A Bader charge is not an oxidation state: in a salt it's usually smaller, and in an alloy it also counts how the atoms share the space.", "Our own script averages the atoms' charges, and gives any maximum of the density on a bond between two like atoms of a non-metal or metalloid to those atoms.", "The remaining notes are on the crystal's structure and ground state.", "The gap of a halide in r²SCAN+rVV10 is typically 25 to 35% too narrow, by our tests."], "structure": {"cell": {"a": 11.497}, "sites": [["Na", "24d", 0, 0.25, 0.25], ["Zn", "4a", 0, 0, 0], ["Br", "24e", 0.2305, 0, 0], ["Cl", "8c", 0.25, 0.25, 0.25]], "relaxed_in": "r²SCAN+rVV10", "starting_structure": "a calculated one, made by putting other elements into a structure from the Materials Project or the Crystallography Open Database and relaxing it with the learned potential PET-OMat"}, "values": {"mean_charges_e": {"Na": 0.87, "Zn": 1.1, "Br": -0.76, "Cl": -0.89}, "mean_basin_volumes_Å3": {"Na": 9.3, "Zn": 11.8, "Br": 39.3, "Cl": 36.2}}, "ground_state": {"method": "r²SCAN+rVV10", "program": "our DFT code", "energy_above_hull_meV_per_atom": 25, "magnetic_order": "none"}, "run_times": {"this_property": ["Our DFT code, r²SCAN+rVV10 single point with Bader charges (15 atoms, 5×5×5 k-mesh): 25 s on 4 vCPUs (Intel Xeon)."]}}